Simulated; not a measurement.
{"formula": "La2ZnIrO6", "space_group": "R-3", "property": "Mössbauer parameters", "of": {"nucleus": "193Ir"}, "method": {"name": "r²SCAN", "program": "dft", "known_error": "These runs use the DFT code's usual PAW data, as the ground state did."}, "notes": ["The hyperfine field rests on the calculated magnetic order, leaves out its orbital and dipolar parts, which can be as large, and isn't given as a value. It has hardly been tested at this nucleus, and may be several times off.", "Spin–orbit coupling is left out, which can move the gradients at and beside Ir. In our tests it moved some heavy elements' by next to nothing, and Bi's in Bi₂Se₃ by over half.", "The gradients are those of the magnetic state, whose order, uneven filling of the orbitals or slight distortion can give a site a gradient or an asymmetry that the structure's symmetry forbids.", "The gradient at Ir depends on how its open d shell is filled, which spin–orbit coupling, left out here, can change. In our tests on four salts of Fe with nearly degenerate d orbitals, the splittings were mostly 1.6 to 3 times too large.", "The remaining notes are on the crystal's structure and ground state.", "The magnetic orders were compared without spin–orbit coupling, which is strong on Ir, and can change which is lowest.", "r²SCAN can choose the wrong magnetic order, or give one to a crystal that really has none."], "caution": "The crystal's structure or ground state is in some doubt; see the notes after the results.", "structure": {"cell": {"a": 5.717, "c": 13.228}, "sites": [["La", "6c", 0, 0, 0.2511], ["Zn", "3a", 0, 0, 0], ["Ir", "3b", 0, 0, 0.5], ["O", "18f", 0.0047, 0.4197, 0.2487]], "relaxed_in": "r²SCAN", "starting_structure": "a calculated one from the Alexandria database"}, "values": {"sites": {"Ir": {"isomer_shift_mm_per_s": -1.0, "quadrupole_splitting_mm_per_s": -4.44, "Vzz_1e21_V_per_m2": -26.4, "asymmetry": 0.76, "Vzz_axis": "at 78° to its shortest bond (to O)", "contact_hyperfine_field_T": null}}}, "ground_state": {"method": "r²SCAN", "program": "dft", "energy_above_hull_meV_per_atom": 25, "magnetic_order": "ferromagnetic", "kind_of_order_is_decided_in_this_method": false}, "notes_on_the_results": {"notes": ["The parameters are for atoms at rest. Velocities are for the γ ray of 73 keV. The splitting has the sign of eQVzz, for the ground level's tabulated quadrupole moment Q of +751 mb (Stone, IAEA, INDC(NDS)-0833, 2021).", "At Ir the calculation gives a contact hyperfine field of −34.6 T, counted as positive along the crystal's net spin moment.", "By Löwdin's projections in the DFT code, Ir's d orbitals hold 7.04 electrons, and dxy + dx²−y² − (dxz + dyz)/2 − dz² is −0.52, with z along the axis of Vzz. These counts move charge from anions to cations, so they compare only between sites with like neighbours, and to about 0.03 electron. A positive imbalance makes Vzz more positive, but uneven p orbitals, which aren't counted, often outweigh it.", "The isomer shift is against Ir metal, from the density at the nucleus by a straight line that is fitted to the measured shifts of 7 sites. So few sites make the known error itself unsure, and five of them are complex ions, which we calculated in salts of our own choice.", "The remaining notes are on the crystal's structure and ground state.", "Another structure of this formula, one from the Materials Project in space group P2_1/c, lies 13 meV per atom below the crystal.", "The magnetic order is undecided, since the lowest states are too close to rank with confidence.", "A distortion to a lower symmetry strains the crystal by up to 0.9% and shifts atoms by up to 0.04 Å, which is averaged out in the structure that is given.", "Without a U, the gap in r²SCAN of a compound with moments on an open d shell can be several times too narrow.", "We don't give the band gap with spin–orbit coupling, which is in doubt."]}, "run_times": {"this_property": ["r²SCAN single point with electric field gradients (10 atoms, 15×15×15 k-mesh, spin-polarised): 7.5 min on 16 vCPUs (Intel Xeon).", "r²SCAN single point with electric field gradients on a coarser k-mesh as a check (10 atoms, 1,452 k-points, spin-polarised): 1.8 min on 16 vCPUs (Intel Xeon).", "r²SCAN single point (10 atoms, 9×9×9 k-mesh, spin-polarised): 65 s on 16 vCPUs (AMD EPYC).", "Together these used 2.8 vCPU-hours."]}}